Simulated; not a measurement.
{"property": "core-level binding energies and their shifts (XPS)", "surface": "β-Si₃N₄(0001) with 6.0 NH₂ and 6.0 NH per nm²", "species": "What this step leaves on the surface.", "step": "Co-reactant's ligand exchange, on β-Si₃N₄(0001) with 6.0 NH₂ and 6.0 NH per nm²: first TaCl₅ binds at N–H and loses Cl as HCl; and in this step NH₃ replaces the grafted group's Cl with NH₂, releasing HCl", "equation": "N–TaCl₄* + NH₃ → N–TaCl₃(NH₂)* + HCl", "notation": "A star marks what is bound to the surface. The atoms before a grafted atom count the surface's hydrogens that its ligands have taken, and it may be bonded to more.", "molecules": ["TaCl₅, tantalum pentachloride", "NH₃, ammonia", "HCl, hydrogen chloride"], "structure_from": "r²SCAN+rVV10 in our DFT code relaxed it, after a search with a learned potential. In that functional the step's energy is +0.88 eV, where a negative one is downhill. That doesn't show that the step occurs, and the product may have lower forms.", "series": ["Core levels after a step on several surfaces: first TaCl₅ binds at X–H and loses Cl as HCl; and in this step NH₃ replaces the grafted group's Cl with NH₂, releasing HCl, changing the surface", "Core levels after a step on β-Si₃N₄(0001) with 6.0 NH₂ and 6.0 NH per nm²: first MCl₅ binds at N–H and loses Cl as HCl; and in this step NH₃ replaces the grafted group's Cl with NH₂, releasing HCl, changing the central atom M", "Core levels after a step on β-Si₃N₄(0001) with 6.0 NH₂ and 6.0 NH per nm²: first TaL₅ binds at N–H and loses L as HL; and in this step NH₃ replaces the grafted group's L with NH₂, releasing HL, changing the ligand L", "Core levels after a step on β-Si₃N₄(0001) with 6.0 NH₂ and 6.0 NH per nm²: first TaCl₅ binds at N–H and loses Cl as HCl; and in this step HY replaces the grafted group's Cl with Y, releasing HCl, changing the molecule HY"], "slab": "The slab was cut from the bulk crystal, with five atomic planes. Its lowest layers are held at the bulk's places, and their cut bonds are capped with H. Its top was annealed with the learned potential PET-MAD-S 1.6, and r²SCAN+rVV10 then chose among several forms. Here its cell has 45 Si, 70 N, 46 H, Ta and 3 Cl in all, on 1.50 nm², which makes 0.67 of the added species per nm². The crystal's own narrow channels run straight through the slab, to its held back.", "definition": "A binding energy is the energy that takes one electron out of that atom's core shell, with the other electrons relaxed and the nuclei held, as in the main line of an X-ray photoelectron spectrum (XPS). It counts from the clean face's vacuum level, with the substrate's own lines held where they are on the clean face, as spectra are aligned in practice. A measured spectrum counts from the sample's Fermi level, and so lies several eV lower, so it's the distances between the lines here, the substrate's included, that compare with one. A shift is this line less the other, so that a positive one is a higher binding energy. Its initial-state part is the change in the depth of the shell's Kohn–Sham level without a hole, and its final-state part is the rest, which is negative where the hole is better screened. Satellites, multiplets and vibrations are left out.", "method": "Plane-wave PAW DFT in VASP 6.6.1, in r²SCAN, HSE06 and PBEsol, all on that one structure, with a cutoff of 450 eV, real-space projectors, Gaussian smearing of 0.05 eV, the Γ point, and the Coulomb kernel cut off across the vacuum. The PAW files are Si_GW, N_GW, H, Ta_pv and Cl_GW. Each energy is the difference of two self-consistent total energies, with and without the hole (ΔSCF). The hole is spherical and has no spin, and the rest of the core is frozen. The runs have no spin. The electron leaves the slab. Our own classical correction turns the thin slab, with a hole in every cell, into a thick solid with one hole. It treats the hole as a charge in a layered dielectric (after Komsa and Pasquarello, Phys. Rev. Lett. 110, 095505, 2013), whose permittivity is the slab's own answer to a field in r²SCAN. With a hole the bands' fillings are held, with few or no empty bands, so VASP's warnings of too few bands and of their order are expected. The energy is minimised until a step gains under 3 meV, or for at most 16 steps (twice, if those still gain over 30), in PBEsol from the ground state's orbitals, and then in each other functional from the last one's. That aims at the state which grows out of the ground state, though where the hole pulls an empty level down, electrons can drift into it. Charges are Bader's, from critic2, and count the hole's own. They're only a rough guide to a shift, since a hole makes its atom's basin swell, and the border between two atoms of one element moves easily. So a species' gain of Bader electrons overstates what the hole draws from the slab, most of all where its atom is bonded to the surface. A bond here is a distance within about 0.4 Å of the sum of two covalent radii.", "scale": "The calculation gives only differences, so each functional is made to match one measured line of each element, which no shift depends on: Ta 4f7/2 at 21.6 eV from the Fermi level in tantalum (as given by the X-Ray Data Booklet), with HSE06 made to match r²SCAN on TaCl5 gas instead; Cl 2p3/2 at 207.39 eV in HCl gas (as given by Beach, 1985); N 1s at 405.52 eV in NH3 gas (as given by Jana and Herbert, 2023); Si 2p3/2 at 107.1 eV in SiH4 gas (our estimate from the 107.3 eV that Ozaki et al., 2016 give for Si 2p, which we take for the doublet's centre). ", "known_errors": "Our lab check was on OH, water and small molecules on oxides, half of them on TiO₂. r²SCAN missed 14 measured shifts between two lines of one element in one sample by 0.30 eV on average, or 11% of their mean size (HSE06 by 0.31 eV and PBEsol by 0.29 eV), and by 1.1 at most, and had the right sign in 14 of the 14 of 0.2 eV or more. It missed 4 distances between lines of unlike elements by 0.34 eV on average, or 0.16% (HSE06 by 0.26 eV and PBEsol by 0.53 eV), and by 0.5 at most. That met our own marks. It had no case like this one, with such a species on this sort of substrate, so these values' errors may be larger. A transition metal's own line in a compound is less sure: r²SCAN missed 6 measured shifts of Ti, Cr, Fe and Co between gases by 0.45 eV on average, or 18% (HSE06 by 0.30 eV). The scale of Ta is set in a metallic crystal, and carries over to other materials less well. On such scales r²SCAN's binding energies of gases were off from measurements by -0.1 to +0.1 eV for Sn, -1.2 to -0.3 eV for Ti, -1.1 to -0.3 eV for Cr, +0.3 to +0.4 eV for Fe and +0.2 to +0.9 eV for Co (at most 0.3%), and no other element was tested. A distance between such a line and another element's has that error too, and shifts between like compounds should be surer. On the molecules by which we chose the PAW files, r²SCAN's shifts differed on average from those of all-electron PySCF, whose whole core relaxes, by 0.19 eV for Ta (6%; 3 molecules; 0.07 eV in the final-state part alone), 0.09 eV for Cl (3%; 7 molecules; 0.03 eV in the final-state part alone), 0.04 eV for N (1%; 8 molecules; 0.02 eV in the final-state part alone) and 0.18 eV for Si (7%; 6 molecules; 0.11 eV in the final-state part alone). In tests on a few insulators and semiconductors, a line moved by 0.03 eV on average and 0.16 at most with the holes twice as far apart, at the same coverage (21 holes, in PBEsol); by 0.03 eV on average and 0.10 at most with a thicker slab (9 holes, in PBEsol); by 0.01 eV on average and 0.08 at most with a finer k-mesh (15 holes, in PBEsol); by 0.03 eV on average and 0.13 at most with a cutoff of 600 eV and exact projectors (9 holes, in r²SCAN). Between our thin slabs of one compound, the distance of the substrate's own lines from each other varies by up to about 0.4 eV (0.7 in SrTiO₃). No shift of a surface species from a free molecule was checked against measurements, and such a one also has the error of the face's vacuum level. The lines are for this coverage, and include the field of the species in the other cells. In three PBEsol tests outside metals, a quarter of the coverage moved a line by 0.14 to 0.37 eV, or 14 to 27% of the species' change to the vacuum level. A line also depends on its structure: bonds 0.02 Å shorter moved one molecule's Hf 4f by 0.22 eV.", "doubts_on_the_structure": ["Each line's atom is described by its bonds in the structure that was used."], "substrate": {"about": "Its own lines are of a hole on one atom near the clean slab's middle, which is only 4 Å under its outermost atoms, moved by their initial-state shifts to the mean of that element's atoms there.", "binding_energy_eV": {"Si 2p3/2": {"r²SCAN": 104.67, "HSE06": 104.68, "PBEsol": 104.55}, "N 1s": {"r²SCAN": 400.42, "HSE06": 400.44, "PBEsol": 400.55}}, "standard_deviation_of_those_atoms'_levels_in_r²SCAN_eV": {"Si": 0.05, "N": 0.1}, "electronic_permittivity_in_the_slab's_middle_in_r²SCAN": 4.0, "change_of_the_vacuum_level_from_the_clean_face's_in_r²SCAN_eV": 1.36}, "lines": [{"line": "Ta 4f7/2", "atom": "Ta1", "which_is": "Ta in Cl3H2NTa, bonded to N and 3 Cl, and to N of the surface", "atoms_like_it_with_itself": 1, "bond_lengths_ang": {"N": [2.01], "Cl": [2.37, 2.38, 2.38], "surface N": [1.82]}, "height_over_the_clean_face's_outermost_heavy_atom_ang": 1.8, "binding_energy_eV": {"r²SCAN": 29.18, "HSE06": 29.09, "PBEsol": 28.69}, "shifts": [{"from": "free TaCl5's Ta bonded to 5 Cl", "eV": {"r²SCAN": -4.67, "HSE06": -4.75, "PBEsol": -4.56}, "initial-state_part_in_r²SCAN_eV": -3.68, "final-state_part_in_r²SCAN_eV": -0.99}], "in_r²SCAN": {"bader_charge_without_and_with_the_hole_e": [2.51, 2.27], "species'_gain_of_bader_electrons_with_the_hole": 0.5, "correction_for_the_hole's_images_already_included_eV": 2.3}}, {"line": "Cl 2p3/2", "atom": "Cl2", "which_is": "Cl in Cl3H2NTa, bonded to Ta", "atoms_like_it_with_itself": 3, "bond_lengths_ang": {"Ta": [2.38]}, "height_over_the_clean_face's_outermost_heavy_atom_ang": 2.4, "binding_energy_eV": {"r²SCAN": 202.47, "HSE06": 202.46, "PBEsol": 202.51}, "shifts": [{"from": "free TaCl5's Cl bonded to Ta (the mean of 5 such atoms, at 205.97 eV in r²SCAN, which lie from 205.54 to 206.26)", "eV": {"r²SCAN": -3.5, "HSE06": -3.54, "PBEsol": -3.46}, "initial-state_part_in_r²SCAN_eV": -2.72, "final-state_part_in_r²SCAN_eV": -0.78}], "in_r²SCAN": {"bader_charge_without_and_with_the_hole_e": [-0.65, 0.05], "species'_gain_of_bader_electrons_with_the_hole": 0.2, "range_of_the_like_atoms'_initial-state_shifts_from_this_one_eV": [-0.02, 0.05], "correction_for_the_hole's_images_already_included_eV": 2.4}}, {"line": "N 1s", "atom": "N3", "which_is": "N in Cl3H2NTa, bonded to 2 H and Ta", "atoms_like_it_with_itself": 1, "bond_lengths_ang": {"H": [1.01, 1.01], "Ta": [2.01]}, "height_over_the_clean_face's_outermost_heavy_atom_ang": 2.5, "binding_energy_eV": {"r²SCAN": 401.5, "HSE06": 401.51, "PBEsol": 401.57}, "shifts": [{"from": "the substrate's own line", "eV": {"r²SCAN": 1.08, "HSE06": 1.07, "PBEsol": 1.02}, "initial-state_part_in_r²SCAN_eV": 0.46, "final-state_part_in_r²SCAN_eV": 0.62}, {"from": "free NH3's N bonded to 3 H", "eV": {"r²SCAN": -4.02, "HSE06": -4.01, "PBEsol": -3.95}, "initial-state_part_in_r²SCAN_eV": -1.25, "final-state_part_in_r²SCAN_eV": -2.77}], "in_r²SCAN": {"bader_charge_without_and_with_the_hole_e": [-1.38, -1.28], "species'_gain_of_bader_electrons_with_the_hole": 0.21, "correction_for_the_hole's_images_already_included_eV": 2.41}}, {"line": "N 1s", "atom": "N4", "which_is": "surface N bonded to Si, and to Ta of the species", "atoms_like_it_with_itself": 1, "bond_lengths_ang": {"Si": [1.71], "species Ta": [1.82]}, "hydrogen_bonds": ["accepted from N, 1.75 Å from the H"], "height_over_the_clean_face's_outermost_heavy_atom_ang": 0.0, "binding_energy_eV": {"r²SCAN": 400.06, "HSE06": 400.1, "PBEsol": 400.26}, "shifts": [{"from": "the substrate's own line", "eV": {"r²SCAN": -0.36, "HSE06": -0.34, "PBEsol": -0.29}, "initial-state_part_in_r²SCAN_eV": 0.04, "final-state_part_in_r²SCAN_eV": -0.4}], "in_r²SCAN": {"bader_charge_without_and_with_the_hole_e": [-1.68, -1.36], "correction_for_the_hole's_images_already_included_eV": 2.25}}, {"line": "N 1s", "atom": "N5", "which_is": "surface N bonded to 2 H and 2 Si", "atoms_like_it_with_itself": 1, "bond_lengths_ang": {"H": [1.05, 1.06], "Si": [1.8, 1.82]}, "hydrogen_bonds": ["donated to N, 1.96 Å from the H", "donated to N, 1.75 Å from the H"], "height_over_the_clean_face's_outermost_heavy_atom_ang": -1.4, "binding_energy_eV": {"r²SCAN": 402.8, "HSE06": 402.86, "PBEsol": 402.76}, "shifts": [{"from": "the substrate's own line", "eV": {"r²SCAN": 2.38, "HSE06": 2.42, "PBEsol": 2.21}, "initial-state_part_in_r²SCAN_eV": 1.93, "final-state_part_in_r²SCAN_eV": 0.45}], "in_r²SCAN": {"bader_charge_without_and_with_the_hole_e": [-1.84, -1.57], "correction_for_the_hole's_images_already_included_eV": 2.04}}], "agreement_of_the_functionals": {"shifts_whose_sign_they_agree_on": 6, "shifts_whose_sign_they_disagree_on": 0, "their_mean_span": "0.11 eV, or 4% of the shifts' mean size"}, "clean_face's_top_atoms'_binding_energies_in_r²SCAN_eV": ["N bonded to 2 H and Si, 0.0 Å deep: 402.16", "N bonded to H and 2 Si, 1.5 Å deep: 400.95", "N bonded to 3 Si, 1.2 Å deep: 400.59", "N bonded to 3 Si, 2.9 Å deep: 400.64"], "structure": {"about": "In Å, with z along the outward normal. The atoms with lines are numbered, and the rest of the species and the slab's nearest atoms follow.", "cell_ang": [[13.158, 0.0, 0.0], [-6.579, 11.395, 0.0], [0.0, 0.0, 22.0]], "atoms": ["Ta1 0.00 0.00 0.00", "Cl2 0.81 -2.15 0.62", "N3 -0.62 1.78 0.71", "N4 -0.09 0.01 -1.81", "N5 0.20 -2.31 -3.23", "Cl -2.17 -0.74 0.62", "Cl 2.18 0.89 0.37", "H -1.54 1.91 1.11", "H 0.02 2.49 1.04", "H 1.06 -2.60 -2.71", "H -0.16 -1.55 -2.59", "Si -0.49 0.95 -3.19", "Si 0.69 -1.43 -4.72", "Si -0.91 -3.75 -3.20", "H -1.41 3.31 -0.99", "H 2.28 0.58 -2.53", "H -3.32 0.04 -1.61", "H 1.76 -3.99 -1.01", "H 4.07 0.73 -1.56", "N 0.19 -5.05 -3.08", "H 1.88 3.29 -0.97", "N 2.39 -1.27 -4.59", "N -1.80 -3.62 -4.67", "N -2.18 1.15 -3.30", "N -0.08 0.09 -4.67", "N 0.18 2.52 -3.09", "N -1.85 -3.69 -1.78", "N 0.18 -2.29 -6.13", "N 2.29 -3.87 -1.86", "Si 1.90 -4.85 -3.22", "H -4.77 -0.40 -0.98", "H -1.32 -3.78 -0.92", "H -2.54 1.79 -2.59"]}, "run_times": ["the ground state of a slab in VASP, in PBEsol and then r²SCAN and then HSE06, with its answer to a field (165 atoms): 1,507 s on 16 vCPUs (AMD EPYC).", "a core hole of a slab in VASP, in PBEsol and then r²SCAN and then HSE06, 5 runs (165 atoms): 778 to 1,808 s each on 16 vCPUs (AMD EPYC, Intel Xeon)."]}